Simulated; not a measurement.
{"subject": "Segregation of Ta in place of Rh to the Σ3 (112)[1-10] symmetric tilt boundary of RhAl (CsCl type)", "series": ["Guests in place of Rh at the Σ3 (112)[1-10] symmetric tilt boundary of RhAl (CsCl type), in which the guest changes", "Ta in place of Rh at the grain boundaries of RhAl (CsCl type), in which the boundary changes"], "method": "Plane-wave PAW r²SCAN, at a cutoff of 450 eV, with no spin–orbit coupling, zero-point energy or entropy. The periodic cell has 192 sites and one guest for every 0.87 nm² of the boundary, 9.9 Å from its images. Its size is fixed, and its second boundary, whose atoms are held, is 14.8 Å away. The learned potential PET-MAD proposed forms at the boundary from 30 starts. r²SCAN relaxed 3 of those forms, mostly the likeliest to be lowest. The perfect crystal, in a cell of 128 sites, was searched likewise. Throughout, the perfect crystal included, the guest replaces one Rh atom. It may prefer another sort of site, which isn't compared here. A guest beside a vacancy wasn't tried, and a large one may lie lower there. Relaxations ran to 0.015 eV/Å, looser than the program's default, on 4 k-points with a Gaussian smearing of 0.25 eV. Each energy is a single point on 22 k-points, at a smearing of 0.15 eV, with a search for lower electronic states, extrapolated to no smearing. In those the program solves a few k-points and interpolates to the rest, which isn't its default, and the search's trials take a coarser mesh. The other cells' meshes are about as dense. The other methods are such single points on r²SCAN's lowest structures, scaled to their own volume of RhAl: PBEsol (360 eV, lengths × 0.9977) and RPBE (360 eV, lengths × 1.0142). Neighbours are an element's atoms up to 1.25 times as far as its nearest. A segregation energy is a form's energy less that of the guest's lowest form in the perfect crystal, so a negative one means that the boundary binds it. Whether the guest would dissolve or precipitate isn't tested.", "known_errors": "In our tests on 6 cases in conducting compounds, twice the area moved the lowest segregation energy by 0.03 eV on average (3% of the mean size, and at most 0.05 eV), and the change in the work of separation by 0.02 eV on average (2% of the mean size, and at most 0.03 eV). Harder searches on other potentials found a form over 0.05 eV lower, in the bulk or at the boundary, in 1 of 20 random cases, and on the faces in 1 of 20. The wider cells were of NiAl, RuAl and TiN, the searches were in those, ZrN and TaN, and neither had a silicide or an antisite.", "lab_check": "Too few measurements could be compared to pass or fail our segregation energies in conducting compounds. Against the only one, a loosely measured free energy in NiAl, r²SCAN bound the guest too strongly, by 438% of the measured size.", "clean_boundary": {"method": "r²SCAN", "crystal": "CsCl type", "sigma": 3, "disorientation_deg": 60.0, "energy_J_m2": 0.646, "excess_volume_A": 0.18, "work_of_separation_J_m2": 3.93, "roomiest_hole_radius_A": 1.9, "roomiest_hole_radius_in_the_bulk_A": 1.67, "repeat_in_coincidence_cells": 1, "found_by": "A search of 1,212 trials on interatomic potentials, ranked by the learned PET-MAD, varied the grains' slide, the boundary's number of atoms and its repeat, at the crystal's composition. r²SCAN relaxed the lowest candidates, and this is the lowest of those that ended soundly, or the simplest that ties with it."}, "in_the_perfect_crystal": [{"form": "in place of Rh", "r²SCAN": {"site_without_the_guest": {"neighbours": "8 Al at a mean 2.58 Å and 6 Rh at a mean 2.98 Å", "Voronoi_volume_A3": 13.2}, "guest_to_neighbours_A": {"Al": [2.65, 2.65, 2.65, 2.65, 2.65, 2.65, 2.66, 2.66], "Rh": [2.99, 2.99, 3.0, 3.0, 3.0, 3.0]}, "guest_Voronoi_volume_A3": 14.1, "largest_move_of_the_host_A": 0.08, "guest_Bader_charge_e": -0.77, "guest_Hirshfeld_moment_muB": 1.16}, "PBEsol": {"guest_Hirshfeld_moment_muB": 0.0}, "RPBE": {"guest_Hirshfeld_moment_muB": 0.61}}], "at_the_boundary": [{"form": "in place of Rh, on the plane (the roomiest site)", "such_places_per_nm2": 4.6, "r²SCAN": {"site_without_the_guest": {"neighbours": "8 Al at a mean 2.62 Å and 6 Rh at a mean 3.04 Å", "Voronoi_volume_A3": 14.0}, "guest_to_neighbours_A": {"Al": [2.61, 2.71, 2.71, 2.74, 2.77, 2.77, 2.77, 2.77], "Rh": [2.87, 2.87, 2.88, 2.88, 3.18, 3.18]}, "guest_Voronoi_volume_A3": 14.8, "largest_move_of_the_host_A": 0.23, "guest_Bader_charge_e": -0.35, "guest_Hirshfeld_moment_muB": 0.0, "segregation_energy_eV": -1.19}, "PBEsol": {"guest_Hirshfeld_moment_muB": 0.0}, "RPBE": {"guest_Hirshfeld_moment_muB": 0.0}}, {"form": "in place of Rh, 1.4 Å from the plane", "such_places_per_nm2": 9.2, "r²SCAN": {"site_without_the_guest": {"neighbours": "7 Al at a mean 2.58 Å and 6 Rh at a mean 2.95 Å", "Voronoi_volume_A3": 13.7}, "guest_to_neighbours_A": {"Rh": [2.53, 2.96, 2.96, 2.96, 2.97, 3.16], "Al": [2.68, 2.69, 2.72, 2.73, 2.74, 2.74, 2.77]}, "guest_Voronoi_volume_A3": 14.9, "largest_move_of_the_host_A": 0.21, "guest_Bader_charge_e": -0.05, "guest_Hirshfeld_moment_muB": 0.58, "segregation_energy_eV": -0.65}}, {"form": "in place of Rh, 2.5 Å from the plane (the tightest site)", "such_places_per_nm2": 9.2, "r²SCAN": {"site_without_the_guest": {"neighbours": "8 Al at a mean 2.58 Å and 6 Rh at a mean 2.98 Å", "Voronoi_volume_A3": 13.3}, "guest_to_neighbours_A": {"Al": [2.65, 2.67, 2.67, 2.68, 2.69, 2.69, 2.7, 2.7], "Rh": [2.88, 2.88, 3.03, 3.03, 3.04, 3.06]}, "guest_Voronoi_volume_A3": 14.4, "largest_move_of_the_host_A": 0.13, "guest_Bader_charge_e": -0.41, "guest_Hirshfeld_moment_muB": 1.09, "segregation_energy_eV": -0.09}}], "lowest_form": {"segregation_energy_eV": {"r²SCAN": -1.19, "PBEsol": -1.21, "RPBE": -1.13}, "agreement": "The methods agree on the sign. In r²SCAN, PBEsol and RPBE the boundary binds the guest. They span 0.08 eV, or 7% of the largest."}, "cohesion": {"method": "The cell is parted at the weakest cut that was found for the clean boundary (others may be as weak) by 13 Å of vacuum, with a dipole correction, and relaxed. The change in the work of separation is the guest's energy on the faces less that in its lowest form at the boundary (Rice and Wang's measure), so a positive one strengthens it and a negative one embrittles it. This is ideal brittle parting, with no plasticity, and it matters only as far as the guest gathers there. r²SCAN relaxed 4 of the potential's forms on the faces.", "lab_check": "Too few measurements could be compared to pass or fail our changes to cohesion in conducting compounds. r²SCAN had the right sign for 0 of 2 guests that mechanical tests find to strengthen NiAl's boundaries, or for 2 of 2 with the guest left where the cut finds it. No other compound was checked.", "with_the_guest_in_its_lowest_form_on_or_just_under_either_face": {"form": "in place of Rh, 0.8 Å beneath the outermost plane of a face that ends in Al and Rh, though open to the vacuum", "r²SCAN": {"site_without_the_guest": {"neighbours": "7 Al at a mean 2.56 Å and 5 Rh at a mean 2.97 Å", "Voronoi_volume_A3": 15.5}, "guest_off_that_site_A": 0.4, "guest_to_neighbours_A": {"Rh": [2.57, 2.58, 3.17, 3.17], "Al": [2.67, 2.77, 2.79, 2.79, 2.83, 2.83, 2.9]}, "largest_move_of_the_host_A": 0.37, "guest_Bader_charge_e": 0.58, "guest_Hirshfeld_moment_muB": 0.0, "change_in_work_function_eV": 0.09, "segregation_energy_eV": -1.05}, "PBEsol": {"guest_Hirshfeld_moment_muB": 0.0}, "RPBE": {"guest_Hirshfeld_moment_muB": 0.0}, "change_in_work_of_separation_eV_per_guest": {"r²SCAN": 0.14, "PBEsol": 0.11, "RPBE": 0.23}, "at_this_coverage": {"r²SCAN": {"J_m2": 0.03, "percent_of_the_clean_work": 0.7}}, "agreement": "The methods agree on the sign. In r²SCAN, PBEsol and RPBE it raises the work of separation of the boundary. They span 0.12 eV, or 52% of the largest."}, "with_the_guest_left_where_that_cut_finds_it": {"form": "1.0 Å beyond the outermost plane of a face that ends in Al and Rh, with one Rh site left empty on the other face", "r²SCAN": {"site_without_the_guest": {"neighbours": "5 Al at a mean 2.50 Å and 3 Rh at a mean 2.93 Å"}, "guest_to_neighbours_A": {"Rh": [2.52, 2.52, 2.65], "Al": [2.57, 2.79, 2.8]}, "largest_move_of_the_host_A": 0.44, "guest_Bader_charge_e": 0.71, "guest_Hirshfeld_moment_muB": 0.0, "change_in_work_function_eV": -0.47, "segregation_energy_eV": -0.5}, "PBEsol": {"guest_Hirshfeld_moment_muB": 0.0}, "RPBE": {"guest_Hirshfeld_moment_muB": 0.0}, "change_in_work_of_separation_eV_per_guest": {"r²SCAN": 0.69, "PBEsol": 0.66, "RPBE": 0.87}, "at_this_coverage": {"r²SCAN": {"J_m2": 0.13, "percent_of_the_clean_work": 3.2}}, "agreement": "The methods agree on the sign. In r²SCAN, PBEsol and RPBE it raises the work of this parting, which isn't the easiest. They span 0.21 eV, or 24% of the largest."}}, "structure": {"about": "The lowest form at the boundary, relaxed in r²SCAN, in Å, from the guest outwards. The boundary is normal to z.", "cell": [[8.425, 5.159, 0.0], [-8.425, 5.159, 0.0], [0.0, 0.0, 29.547]], "atoms": "Ta 0.00 0.00 0.00; Al 0.01 -2.61 0.00; Al 0.00 -0.63 -2.63; Al 0.00 -0.63 2.63; Al 0.01 2.74 0.00; Al -2.14 1.13 -1.35; Al -2.14 1.13 1.35; Al 2.14 1.12 -1.34; Al 2.14 1.13 1.34; Rh -2.04 -1.46 1.39; Rh -2.04 -1.46 -1.39; Rh 2.05 -1.46 1.39; Rh 2.05 -1.46 -1.39; Rh 0.00 1.95 -2.52; Rh 0.00 1.95 2.52; Rh 0.00 -3.24 2.53; Rh 0.00 -3.24 -2.53; Rh -4.24 0.24 0.00; Rh 4.25 0.24 0.00; Rh -2.11 0.25 -3.79; Rh -2.11 0.25 3.79; Rh 2.12 0.25 -3.79; Rh 2.12 0.25 3.79; Rh -2.12 3.69 -1.38; Rh -2.12 3.69 1.38; Rh 2.13 3.69 -1.38; Rh 2.13 3.69 1.38; Al -4.15 -2.33 0.00; Al 4.16 -2.33 0.00; Al -2.11 -2.34 -3.74; Al -2.11 -2.34 3.74; Al 2.11 -2.34 -3.74; Al 2.11 -2.34 3.74; Al -4.19 -0.63 -2.48; Al -4.19 -0.62 2.48; Al 4.20 -0.63 -2.48; Al 4.20 -0.62 2.48; Rh 0.00 -5.03 0.00; Al 0.00 1.12 -4.96; Al 0.00 1.12 4.96; Al -2.10 2.83 -3.73; Al -2.10 2.83 3.73; Al 2.11 2.83 -3.73; Al 2.11 2.83 3.73; Al 0.00 4.52 -2.49; Al 0.00 4.52 2.49; Rh 0.00 -1.48 -5.00; Rh 0.00 -1.48 5.00; Rh -4.21 1.95 -2.52; Rh -4.21 1.95 2.52; Rh 4.22 1.95 -2.52; Rh 4.22 1.95 2.52; Rh 0.00 3.68 -4.97; Rh 0.00 3.68 4.97; Al 0.00 -4.06 -4.96; Al 0.00 -4.06 4.96; Al -6.31 1.07 -1.35; Al -6.31 1.07 1.35; Al 6.31 1.08 -1.35; Al 6.31 1.08 1.35; Al -2.11 -0.61 -6.19; Al -2.11 -0.61 6.19; Al 2.11 -0.61 -6.19; Al 2.11 -0.61 6.19; Al -4.21 1.11 -4.95; Al -4.21 1.11 4.95; Al 4.22 1.11 -4.95; Al 4.22 1.11 4.95; Rh -4.21 -1.47 -4.96; Rh -4.21 -1.47 4.96; Rh 4.21 -1.47 -4.96; Rh 4.21 -1.47 4.96; Rh -2.11 1.97 -6.18; Rh 2.11 1.97 -6.18; Rh -2.11 1.97 6.18; Rh 2.11 1.97 6.18; Rh -2.11 -3.19 -6.19; Rh -2.11 -3.18 6.19; Rh 2.11 -3.18 -6.19; Rh 2.11 -3.18 6.19; Rh -6.31 0.25 -3.79; Rh -6.31 0.25 3.79; Rh 6.32 0.25 -3.79; Rh 6.32 0.25 3.79; Rh 0.00 0.26 -7.40; Rh 0.00 0.26 7.40; Al 0.00 -2.33 -7.41; Al 0.00 -2.33 7.41; Al 0.00 2.83 -7.40; Al 0.00 2.83 7.40; Rh 4.21 0.26 -7.40; Rh 4.21 0.26 7.40; Rh -4.21 0.26 -7.40; Rh -4.21 0.26 7.40; Al 4.21 -2.32 -7.39; Al 4.21 -2.32 7.39; Al -4.21 -2.32 -7.39; Al -4.21 -2.32 7.39; Al -6.32 -0.61 -6.18; Al -6.32 -0.61 6.18; Al 6.32 -0.61 -6.18; Al 6.32 -0.61 6.18; Rh 0.00 -4.91 -7.40; Rh 0.00 -4.91 7.40; Al 2.10 1.12 -8.60; Al 2.10 1.12 8.60; Al -2.11 1.12 -8.60; Al -2.11 1.12 8.61; Rh 2.11 -1.47 -8.61; Rh -2.11 -1.47 -8.61; Rh 2.11 -1.47 8.61; Rh -2.11 -1.47 8.61; Rh 2.10 3.69 -8.60; Rh 2.11 3.69 8.60; Rh -2.11 3.69 -8.60; Rh -2.11 3.69 8.60; Al 0.00 -0.60 -9.84; Al 0.00 -0.60 9.84; Rh 0.00 1.98 -9.83; Rh 0.00 1.98 9.83; Rh 0.00 -3.18 -9.83; Rh 0.00 -3.18 9.83; Al 4.21 -0.60 -9.83; Al 4.21 -0.60 9.83; Al -4.22 -0.60 -9.83; Al -4.22 -0.60 9.83; Al 6.32 1.12 -8.61; Al 6.32 1.12 8.61; Al -6.32 1.12 -8.61; Al -6.32 1.12 8.61; Al 0.00 4.56 -9.83; Al 0.00 4.56 9.84; Rh 4.21 1.98 -9.82; Rh 4.21 1.98 9.82; Rh -4.21 1.98 -9.82; Rh -4.21 1.98 9.82; Rh 2.10 0.26 -11.00; Rh 2.10 0.26 11.00; Rh -2.11 0.26 -11.00; Rh -2.11 0.26 11.00; Al 2.10 -2.31 -11.05; Al 2.10 -2.31 11.05; Al -2.11 -2.31 -11.05; Al -2.11 -2.31 11.05; Al 2.10 2.85 -11.05; Al 2.10 2.85 11.05; Al -2.11 2.85 -11.05; Al -2.11 2.85 11.05; Al 0.00 1.13 -12.29; Al 0.00 1.13 12.30; Rh 0.00 -1.43 -12.27; Rh 0.00 -1.43 12.27; Rh 6.31 0.26 -11.00; Rh 6.31 0.26 11.00; Rh -6.32 0.26 -11.00; Rh -6.32 0.26 11.00; Rh 0.00 3.72 -12.27; Rh 0.00 3.73 12.27; Al 0.00 -4.03 -12.30; Al 0.00 -4.03 12.30; Al 4.21 1.13 -12.30; Al 4.21 1.13 12.30; Rh 4.21 -1.43 12.27; Rh 4.21 -1.43 -12.27; Al -4.22 1.13 -12.29; Al -4.22 1.13 12.30; Rh -4.22 -1.43 -12.27; Rh -4.22 -1.43 12.27; Al 2.10 -0.56 -13.43; Al 2.10 -0.56 13.43; Al -2.11 -0.56 -13.43; Al -2.11 -0.56 13.43; Rh 2.10 2.00 -13.40; Rh 2.10 2.00 13.40; Rh -2.11 2.00 -13.40; Rh -2.11 2.00 13.40; Rh 2.10 -3.16 -13.40; Rh 2.10 -3.16 13.40; Rh -2.11 -3.16 -13.40; Rh -2.11 -3.16 13.40; Rh -0.01 0.30 -14.77; Al 6.31 -0.56 -13.43; Al 6.31 -0.56 13.43; Al -6.32 -0.56 -13.43; Al -6.32 -0.56 13.43; Al -0.01 -2.28 -14.77; Al -0.01 2.87 -14.77; Rh 4.21 0.30 -14.77; Rh -4.22 0.30 -14.77; Al 4.21 -2.28 -14.77; Al -4.22 -2.28 -14.77; Rh -0.01 -4.86 -14.77"}, "run_times": ["relaxations with the learned potential PET-MAD, which propose the guest's sites, 3 runs (128 to 192 atoms): 52 to 156 s each on 16 vCPUs (AMD EPYC, Intel Xeon).", "r²SCAN relaxation, 8 runs (128 to 192 atoms): 104 to 858 s each on 8 vCPUs (AMD EPYC, Intel Xeon).", "r²SCAN single point, with a search for lower electronic states, in the DFT code, 5 runs (128 to 192 atoms): 30 to 75 s each on one H100.", "r²SCAN single point, with a search for lower electronic states, in the DFT code, 4 runs (128 to 192 atoms): 760 to 4,177 s each on 16 vCPUs (AMD EPYC, Intel Xeon).", "PBEsol stresses of the perfect crystal, for its lattice, in the DFT code (2 atoms): 10 s on 16 vCPUs (AMD EPYC).", "PBEsol single point, with a search for lower electronic states, in the DFT code, 7 runs (128 to 192 atoms): 21 to 33 s each on one H100.", "RPBE stresses of the perfect crystal, for its lattice, in the DFT code (2 atoms): 8 s on 16 vCPUs (AMD EPYC).", "RPBE single point, with a search for lower electronic states, in the DFT code (128 atoms): 308 s on 16 vCPUs (Intel Xeon).", "RPBE single point, with a search for lower electronic states, in the DFT code, 2 runs (128 to 192 atoms): 17 to 28 s each on one H200.", "r²SCAN single point, with a search for lower electronic states, in the DFT code, 2 runs (192 atoms): 46 to 66 s each on one H200.", "r²SCAN relaxation, 7 runs (192 atoms): 15 to 28 s each on one H100.", "RPBE single point, with a search for lower electronic states, in the DFT code, 4 runs (192 atoms): 24 to 38 s each on one H100."]}